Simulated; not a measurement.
{"formula": "Pd8Bi2P", "space_group": "Immm", "property": "optical response and colour of a metal", "method": {"name": "r²SCAN", "program": "dft", "known_error": "In our tests on 21 metals, its reflectance near 633 nm missed the measured one by 4 percentage points in the median, but by 19 to 28 in copper, TiN and AuAl₂, and in an earlier test by 38 in VN."}, "notes": ["The spectrum is that of independent particles, without local fields or spin–orbit coupling. The free electrons' damping isn't calculated, but taken as 0.1 eV. The transitions between bands are smeared by 0.1 eV, and their lifetimes, which would smooth peaks and dips, are left out.", "A reflectance is a flat surface's at normal incidence, and the colour is that of its mirror reflection in daylight. They and ε are means over polarisations. The film is free-standing and has that mean ε, and the sunlight is AM1.5G. The sphere is far smaller than the wavelength, and a value for a range is a mean over photon energy.", "The lowest plasmon is taken as the first energy at which ε₁ rises through zero with an ε₂ under 2, or under 5 if that zero is sharp. The strongest peak of energy loss can lie far higher. Over 8 eV ε₁ often grazes zero, so the plasmon can be many eV wide, and another zero could have counted. Its energy hasn't been tested against measurement."], "values": {"unscreened_plasma_energy_of_free_electrons_eV": 4.18, "least_unscreened_plasma_energy_over_polarisations_eV": 2.56, "polarisation_of_plasmon_and_onset": "along a", "lowest_plasmon_eV": 19.0, "interband_onset_eV": null, "reflectance_percent": {"450 nm": 46, "550 nm": 55, "633 nm": 58, "650 nm": 59}, "permittivity_at_633_nm": {"ε1": -4.7, "ε2": 19}, "interband_ε2": {"0.5 eV": 49, "0.75 eV": 41, "1 eV": 33, "1.25 eV": 29, "1.5 eV": 27, "2 eV": 18, "3 eV": 11, "5 eV": 7.2}, "plasmonic_quality_−ε1/ε2_at_633_nm": 0.25, "colour_CIELAB": {"L*": 79, "a*": -1, "b*": 8, "C*": 8}, "sunlight_absorbed_by_an_opaque_piece_percent": 41, "daylight_through_a_10_nm_film_percent": 27, "width_of_hyperbolic_range_eV": 0.0, "absorption_of_a_small_sphere_in_water_um2_per_um3": {"400 to 700 nm": 19, "700 to 1350 nm": 5.1}, "mean_interband_ε2_from_800_to_2500_nm": 35}, "structure": {"cell": {"a": 4.589, "b": 5.853, "c": 13.841}, "sites": [["Pd", "4g", 0, 0.2308, 0], ["Pd", "4i", 0, 0, 0.1957], ["Pd", "8l", 0, 0.2466, 0.3768], ["Bi", "4j", 0.5, 0, 0.3215], ["P", "2b", 0, 0.5, 0.5]], "relaxed_in": "r²SCAN", "starting_structure": "a calculated one from the Alexandria database"}, "ground_state": {"method": "r²SCAN", "program": "dft", "energy_above_hull_meV_per_atom": 43, "magnetic_order": "none"}, "notes_on_the_results": {"notes": ["The free electrons' plasma energy is 4.18 eV (5.5 along a, 3.9 along b and 2.6 along c). The plasmon is given for light polarised along a, where the crystal conducts best. That polarisation's ε₁ first rises through zero at 2.72 eV, but with an ε₂ of 9.9 that is too damped to count as a plasmon. The lowest zero that is sharp, or has little loss, is the plasmon at 19.00 eV.", "For light polarised along a, the ε₂ of the transitions between bands is already over 1 at 0.3 eV, the lowest energy that is looked at, so no onset is given. A clear window, in which it stays under 1 just above the plasmon, is looked for only where the plasmon lies under 5 eV.", "At 633 nm, depending on the polarisation, it reflects 54% along a, 60% along b and 61% along c, a contrast of 7 points.", "The absorption of a small sphere of it in water has no strong, clear peak between 0.5 and 5 eV, but rises to 61 μm² per μm³ by 5 eV. The sphere's plasmon needs ε₁ near −3.5 and a small ε₂.", "From 6.46 eV to 8 eV, the highest that is looked at, ε₁ is negative for one polarisation and positive for another, and that is the widest of several such stretches. But to count as hyperbolic it has to be larger in size than ε₂ in both, and no such range is 0.05 eV wide. Within that stretch it comes nearest at 6.83 eV, where ε is −0.43 + 5.2i along a, 0.42 + 5.1i along b and 0.02 + 5.1i along c."]}, "run_times": {"this_property": ["r²SCAN single point with independent-particle optics (11 atoms, 320 k-points, 160-point k-mesh for the optics, 188 bands, k·p interpolation between the k-points): 4.0 min on 4 vCPUs (Intel Xeon)."]}}